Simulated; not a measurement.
{"subject": "A step of wet etching: the Si–H bond of SiH₂(NH₂)–H, attacked in water by OH⁻, with 3 further water molecules", "context": "The cluster is a free molecule that stands for one site of hydrogen-rich nitride or polysilazane, with no lattice to hold it. The etchant is met in TMAH, KOH and ammonia baths. Clusters and etchants are crossed systematically, so this needn't be a workable etch, and one step's rate isn't a film's etch rate.", "cluster_smiles": "N[SiH2:1][H:2]", "etchant_smiles": "[OH-:3]", "numbered_atoms": "1 is the centre, 2 leaves it, and 3 or an atom like it attacks. Protons on N, O, S and halogens are free to move, so the names are of the starting forms.", "total_charge": -1, "method": {"search": "A learned potential (OrbMol-v2), with a correction for the solvent that we fitted to DFT, searched at random for the complexes, intermediates and saddles, with protons passing directly or by way of the other molecules. It kept only paths on which the named etchant breaks the named bond, though a water may bind the centre too, and which leave the cluster's other bonds whole. So an attack by another of the molecules, on another bond or on a capping group may be faster. Most of that search ran on a quicker network that we taught to copy the potential, which then refined the lowest. All structures are closed shells, so no path by way of radicals, or of the solid's own electrons and holes, was searched.", "structures_and_vibrations": "B3LYP-D4 in PySCF, in a C-PCM continuum of water with SMD's radii (but at least 2 Å for metals), then converged the lowest candidates, followed each saddle downhill to both its ends by relaxations in short steps, and gave the vibrations, by differences of its forces. Its basis is def2-SVP on H to F, and def2-TZVP on heavier atoms without the main groups' f functions, with diffuse functions on N, chalcogens and halogens. Every structure, vibration and energy here is from DFT or beyond. ", "energies": "Final energies are single points by PySCF, in the def2-TZVPD basis with density fitting, in SMD's continuum of water at 25 °C, with SMD18's radii for Br and I and at least 2 Å for each metal. Elements past Kr have def2's scalar-relativistic core potentials, and there is no other relativity, no spin–orbit coupling and no counterpoise correction. The second continuum is C-PCM, with 1.2 times the van der Waals radii (1.32 Å for H, and at least 2.4 Å for metals) and no surface tensions. The values in a vacuum are on the same structures. There most ions with two or more negative charges don't bind their last electrons, which only the basis holds in. CCSD(T) is a composite estimate of its basis limit in a vacuum, with ωB97M-V's solvation energy added: Hartree–Fock in quadruple zeta, MP2's correlation extrapolated from triple and quadruple zeta (both by PySCF), and Psi4's DLPNO-CCSD(T) less its local MP2 in triple zeta, with its normal cut-offs, but for a tight one on pairs and looser ones on triples. The bases are jun-cc-pV(n+d)Z for H, B to F and Al to Cl, cc-pwCVnZ for the d block, and aug-cc-pwCVnZ less its highest diffuse shell for the heavier p block, with core potentials from Cu on. The d block's outer cores and the heavier p block's d shells are correlated, and other cores are frozen. On 14 small reactions of ours, the local approximation was 0.014 eV (0.6% of their mean size) from canonical CCSD(T) on average, and at most 0.04 eV (3%), and bound every complex a little too weakly.", "charges_and_bond_orders": "Charges, Wiberg's bond orders (both in intrinsic atomic orbitals) and frontier levels are ωB97M-V's in SMD. Atoms are numbered by their lines in that point's own structure, and angles are in degrees.", "free_energies": "A free energy adds to each method's energy the zero-point and thermal terms of a rigid rotor and harmonic oscillator, with Grimme's free-rotor entropy for soft modes, at 1 mol/L. Each state is the lowest arrangement that was found for it, with no symmetry number or entropy of conformers, so values are for one bond. Changes of conformer and of hydrogen bonds, the moves of protons away from an intermediate's centre or within the reactants' and products' complexes, and a metal's uptake of water are all taken to be fast.", "barriers_and_rates": "The barrier is the largest rise in free energy along the path, from the separate reactants, their complex, or any intermediate that is reached before that rise's top. B3LYP-D4, with estimated thermal terms, judges which minima off the path are so reached. But where such a minimum seemed deep enough to raise the barrier, and its way in lay within about 30 kJ/mol of that top, ωB97M-V at 25 °C settles it for all methods. Every method's barrier is along the path that is lowest by ωB97M-V, which needn't be its own lowest. Rates are Eyring's, with no tunnelling or recrossing. The continuum is that of pure water at 25 °C at every temperature, which is a rough stand-in for a hot or concentrated bath, and its own entropy is counted in the energy. Bringing molecules together costs a gas's entropy here, so a barrier from the separate reactants probably grows too fast with temperature, by roughly 15 kJ/mol in 100 K, and these rates give no reliable activation energy."}, "known_errors": "These calculations missed their check against measurements, in every method. On 31 measured rates of molecules in water, ωB97M-V's barriers are 13 kJ/mol (17%) off on average, which is over a hundredfold in rate. It orders 49 of 53 clearly different pairs of molecules' rates rightly, but its differences are about as far off as the measured ones are large. Against 19 etch rates of Si, Ge and their compounds, each taken as one site's barrier, it's 27 kJ/mol (30%) off, and orders only 16 of 21 clear pairs rightly, so it doesn't predict selectivities. Its 22 activation energies are 30 kJ/mol (51%) too low on average. No molecule tested an oxidation, fluoride's attack on Si, or any bond of Si or Ge but Si–O, and nothing tested HfO₂, ZrO₂, a low-k film or any III–V compound but AlN. For Si–Si and Si–H bonds, ωB97M-V's barriers are 4 kJ/mol (5%) off on average against five etch rates of silicon, in baths with no oxidant. Water's own path also runs in such a bath, so a barrier above water's doesn't mean that this etchant slows the step. In our own tests, three new searches in place of the one, with an earlier and less thorough way of following them up, moved 102 barriers by 4 kJ/mol (6%) on average, 13 of them by over 10, and by at most 26. Converging and vibrating the structures again in a triple-zeta basis on every atom moved 21 smaller cases' barriers by 1.2 kJ/mol (1.4%) on average, and by at most 4. The forces leave out the grid's response. Adding it, on a finer grid, moved 34 structures' free energies by 0.3 kJ/mol on average (0.4% of a typical barrier), and by at most 3.", "separate_reactants": {"about": "The zero of every level is the cluster alone at 1 mol/L, and the etchant together with its waters at 1 mol/L, each in the continuum.", "cluster": {"centre": "Si2", "centre's_charge": 0.96, "centre's_neighbours": [{"atoms": "Si2–H5", "group": "H, which leaves", "length_ang": 1.484, "bond_order": 0.93, "charge": -0.17}, {"atoms": "Si2–N1", "group": "NH₂", "length_ang": 1.726, "bond_order": 0.86, "charge": -1.05, "hydrogen_bonds_accepted": 0, "angle_from_the_leaving_atom": 108}, {"atoms": "Si2–H6", "group": "H", "length_ang": 1.485, "bond_order": 0.93, "charge": -0.17, "angle_from_the_leaving_atom": 110}, {"atoms": "Si2–H7", "group": "H", "length_ang": 1.493, "bond_order": 0.88, "charge": -0.2, "angle_from_the_leaving_atom": 107}], "highest_filled_eV": -9.718, "lowest_empty_eV": 1.285}, "etchant_with_its_waters": {"molecules": "OH⁻ + 3 H₂O", "highest_filled_eV": -9.85}}, "mechanism": "associative: the centre takes a new group, and the bond breaks afterwards", "lowest_path_found": [{"point": "the reactants' complex", "molecules": "SiH₅N + OH⁻ + 3 H₂O", "free_energy_at_25_C_kJ_per_mol": {"ωB97M-V": 30.5, "PBE0-D3(BJ)": 27.2, "r²SCAN-D4": 27.6, "LC-ωPBE-D3(BJ)": 32.9, "CCSD(T)": 31.4, "ωB97M-V in C-PCM": 33.3}, "energy_without_thermal_terms_by_ωB97M-V_kJ_per_mol": -23.7, "centre": "Si2", "centre's_charge": 0.95, "centre's_neighbours": [{"atoms": "Si2–H3", "group": "H, which leaves", "length_ang": 1.484, "bond_order": 0.93, "charge": -0.17}, {"atoms": "Si2–N1", "group": "NH₂", "length_ang": 1.731, "bond_order": 0.84, "charge": -1.03, "hydrogen_bonds_accepted": 1, "angle_from_the_leaving_atom": 108}, {"atoms": "Si2–H10", "group": "H", "length_ang": 1.484, "bond_order": 0.93, "charge": -0.17, "angle_from_the_leaving_atom": 110}, {"atoms": "Si2–H11", "group": "H", "length_ang": 1.491, "bond_order": 0.9, "charge": -0.19, "angle_from_the_leaving_atom": 108}]}, {"point": "saddle 1", "what": "Between the two ends of its descents, Si2–O7 forms.", "unstable_mode_per_cm": "49i", "that_mode_mostly_changes": ["Si2–O7"], "free_energy_at_25_C_kJ_per_mol": {"ωB97M-V": 45.0, "PBE0-D3(BJ)": 44.7, "r²SCAN-D4": 40.7, "LC-ωPBE-D3(BJ)": 49.2, "CCSD(T)": 48.5, "ωB97M-V in C-PCM": 44.4}, "energy_without_thermal_terms_by_ωB97M-V_kJ_per_mol": -14.9, "centre": "Si2", "centre's_charge": 0.94, "centre's_neighbours": [{"atoms": "Si2–H3", "group": "H, which leaves", "length_ang": 1.497, "bond_order": 0.9, "charge": -0.2}, {"atoms": "Si2–N1", "group": "NH₂", "length_ang": 1.74, "bond_order": 0.82, "charge": -1.01, "hydrogen_bonds_accepted": 1, "angle_from_the_leaving_atom": 103}, {"atoms": "Si2–O7", "group": "OH", "length_ang": 2.832, "bond_order": 0.08, "charge": -0.96, "hydrogen_bonds_accepted": 2, "angle_from_the_leaving_atom": 178}, {"atoms": "Si2–H10", "group": "H", "length_ang": 1.485, "bond_order": 0.91, "charge": -0.19, "angle_from_the_leaving_atom": 106}, {"atoms": "Si2–H11", "group": "H", "length_ang": 1.48, "bond_order": 0.91, "charge": -0.18, "angle_from_the_leaving_atom": 105}]}, {"point": "intermediate 1", "what": "an adduct", "molecules": "SiH₆NO⁻ + 3 H₂O", "free_energy_at_25_C_kJ_per_mol": {"ωB97M-V": 21.4, "PBE0-D3(BJ)": 22.2, "r²SCAN-D4": 18.7, "LC-ωPBE-D3(BJ)": 26.1, "CCSD(T)": 22.6, "ωB97M-V in C-PCM": 17.7}, "energy_without_thermal_terms_by_ωB97M-V_kJ_per_mol": -47.2, "centre": "Si2", "centre's_charge": 0.98, "centre's_neighbours": [{"atoms": "Si2–H3", "group": "H, which leaves", "length_ang": 1.57, "bond_order": 0.78, "charge": -0.31}, {"atoms": "Si2–N1", "group": "NH₂", "length_ang": 1.775, "bond_order": 0.74, "charge": -0.99, "hydrogen_bonds_accepted": 1, "angle_from_the_leaving_atom": 90}, {"atoms": "Si2–O7", "group": "OH", "length_ang": 1.882, "bond_order": 0.39, "charge": -0.89, "hydrogen_bonds_accepted": 2, "angle_from_the_leaving_atom": 177}, {"atoms": "Si2–H10", "group": "H", "length_ang": 1.507, "bond_order": 0.86, "charge": -0.24, "angle_from_the_leaving_atom": 93}, {"atoms": "Si2–H11", "group": "H", "length_ang": 1.506, "bond_order": 0.86, "charge": -0.24, "angle_from_the_leaving_atom": 92}]}, {"point": "saddle 2", "what": "Between the two ends of its descents, H17 moves from O4 to N1.", "unstable_mode_per_cm": "855i", "that_mode_mostly_changes": ["N1–H17", "O4–H17"], "free_energy_at_25_C_kJ_per_mol": {"ωB97M-V": 39.4, "PBE0-D3(BJ)": 33.8, "r²SCAN-D4": 27.1, "LC-ωPBE-D3(BJ)": 42.0, "CCSD(T)": 42.2, "ωB97M-V in C-PCM": 34.4}, "energy_without_thermal_terms_by_ωB97M-V_kJ_per_mol": -22.9, "centre": "Si2", "centre's_charge": 1.01, "centre's_neighbours": [{"atoms": "Si2–H3", "group": "H, which leaves", "length_ang": 1.512, "bond_order": 0.85, "charge": -0.25}, {"atoms": "Si2–N1", "group": "NH₂", "length_ang": 1.908, "bond_order": 0.5, "charge": -0.92, "hydrogen_bonds_accepted": 1, "angle_from_the_leaving_atom": 89}, {"atoms": "Si2–O6", "group": "OH", "length_ang": 1.732, "bond_order": 0.62, "charge": -0.9, "hydrogen_bonds_accepted": 1, "angle_from_the_leaving_atom": 126}, {"atoms": "Si2–H10", "group": "H", "length_ang": 1.508, "bond_order": 0.86, "charge": -0.24, "angle_from_the_leaving_atom": 112}, {"atoms": "Si2–H11", "group": "H", "length_ang": 1.573, "bond_order": 0.77, "charge": -0.31, "angle_from_the_leaving_atom": 92}], "other_changing_bonds": [{"atoms": "N1–H17", "length_ang": 1.359, "bond_order": 0.39}, {"atoms": "O4–H17", "length_ang": 1.169, "bond_order": 0.48}]}, {"point": "intermediate 2", "what": "an adduct", "molecules": "SiH₇NO + OH⁻ + 2 H₂O", "free_energy_at_25_C_kJ_per_mol": {"ωB97M-V": 9.4, "PBE0-D3(BJ)": 10.0, "r²SCAN-D4": 5.1, "LC-ωPBE-D3(BJ)": 13.7, "CCSD(T)": 12.7, "ωB97M-V in C-PCM": 12.3}, "energy_without_thermal_terms_by_ωB97M-V_kJ_per_mol": -54.9, "centre": "Si2", "centre's_charge": 0.99, "centre's_neighbours": [{"atoms": "Si2–H3", "group": "H, which leaves", "length_ang": 1.486, "bond_order": 0.89, "charge": -0.21}, {"atoms": "Si2–N1", "group": "NH₃", "length_ang": 2.288, "bond_order": 0.29, "charge": -0.78, "hydrogen_bonds_accepted": 0, "angle_from_the_leaving_atom": 80}, {"atoms": "Si2–O7", "group": "OH", "length_ang": 1.721, "bond_order": 0.62, "charge": -0.95, "hydrogen_bonds_accepted": 1, "angle_from_the_leaving_atom": 101}, {"atoms": "Si2–H10", "group": "H", "length_ang": 1.481, "bond_order": 0.91, "charge": -0.2, "angle_from_the_leaving_atom": 118}, {"atoms": "Si2–H11", "group": "H", "length_ang": 1.486, "bond_order": 0.9, "charge": -0.21, "angle_from_the_leaving_atom": 116}]}, {"point": "saddle 3", "what": "Between the two ends of its descents, Si2–O4 forms.", "unstable_mode_per_cm": "145i", "that_mode_mostly_changes": ["Si2–O4"], "free_energy_at_25_C_kJ_per_mol": {"ωB97M-V": 40.7, "PBE0-D3(BJ)": 44.1, "r²SCAN-D4": 36.7, "LC-ωPBE-D3(BJ)": 45.7, "CCSD(T)": 47.8, "ωB97M-V in C-PCM": 42.3}, "energy_without_thermal_terms_by_ωB97M-V_kJ_per_mol": -26.8, "centre": "Si2", "centre's_charge": 1.0, "centre's_neighbours": [{"atoms": "Si2–H3", "group": "H, which leaves", "length_ang": 1.493, "bond_order": 0.84, "charge": -0.24}, {"atoms": "Si2–N1", "group": "NH₃", "length_ang": 2.096, "bond_order": 0.38, "charge": -0.76, "hydrogen_bonds_accepted": 0, "angle_from_the_leaving_atom": 85}, {"atoms": "Si2–O4", "group": "OH", "length_ang": 2.535, "bond_order": 0.14, "charge": -0.93, "hydrogen_bonds_accepted": 2, "angle_from_the_leaving_atom": 76}, {"atoms": "Si2–O7", "group": "OH", "length_ang": 1.761, "bond_order": 0.57, "charge": -0.97, "hydrogen_bonds_accepted": 0, "angle_from_the_leaving_atom": 92}, {"atoms": "Si2–H10", "group": "H", "length_ang": 1.496, "bond_order": 0.83, "charge": -0.25, "angle_from_the_leaving_atom": 150}, {"atoms": "Si2–H11", "group": "H", "length_ang": 1.516, "bond_order": 0.83, "charge": -0.27, "angle_from_the_leaving_atom": 104}]}, {"point": "intermediate 3", "what": "an adduct", "molecules": "SiH₈NO₂⁻ + 2 H₂O", "free_energy_at_25_C_kJ_per_mol": {"ωB97M-V": 9.5, "PBE0-D3(BJ)": 15.1, "r²SCAN-D4": 6.0, "LC-ωPBE-D3(BJ)": 15.6, "CCSD(T)": 14.0, "ωB97M-V in C-PCM": 7.2}, "energy_without_thermal_terms_by_ωB97M-V_kJ_per_mol": -70.5, "centre": "Si2", "centre's_charge": 1.01, "centre's_neighbours": [{"atoms": "Si2–H3", "group": "H, which leaves", "length_ang": 1.552, "bond_order": 0.79, "charge": -0.31}, {"atoms": "Si2–N1", "group": "NH₃", "length_ang": 2.138, "bond_order": 0.32, "charge": -0.76, "hydrogen_bonds_accepted": 0, "angle_from_the_leaving_atom": 85}, {"atoms": "Si2–O6", "group": "OH", "length_ang": 1.813, "bond_order": 0.47, "charge": -0.92, "hydrogen_bonds_accepted": 1, "angle_from_the_leaving_atom": 171}, {"atoms": "Si2–O7", "group": "OH", "length_ang": 1.807, "bond_order": 0.48, "charge": -0.93, "hydrogen_bonds_accepted": 1, "angle_from_the_leaving_atom": 90}, {"atoms": "Si2–H10", "group": "H", "length_ang": 1.553, "bond_order": 0.79, "charge": -0.31, "angle_from_the_leaving_atom": 91}, {"atoms": "Si2–H11", "group": "H", "length_ang": 1.546, "bond_order": 0.79, "charge": -0.31, "angle_from_the_leaving_atom": 94}]}, {"point": "saddle 4", "what": "Between the two ends of its descents, Si2–H3 breaks.", "unstable_mode_per_cm": "373i", "that_mode_mostly_changes": ["Si2–H3"], "free_energy_at_25_C_kJ_per_mol": {"ωB97M-V": 39.2, "PBE0-D3(BJ)": 40.0, "r²SCAN-D4": 32.6, "LC-ωPBE-D3(BJ)": 44.8, "CCSD(T)": 49.8, "ωB97M-V in C-PCM": 42.2}, "energy_without_thermal_terms_by_ωB97M-V_kJ_per_mol": -19.5, "centre": "Si2", "centre's_charge": 1.25, "centre's_neighbours": [{"atoms": "Si2–H3", "group": "H, which leaves", "length_ang": 2.293, "bond_order": 0.23, "charge": -0.47}, {"atoms": "Si2–N1", "group": "NH₃", "length_ang": 2.06, "bond_order": 0.39, "charge": -0.76, "hydrogen_bonds_accepted": 0, "angle_from_the_leaving_atom": 84}, {"atoms": "Si2–O6", "group": "OH", "length_ang": 1.73, "bond_order": 0.59, "charge": -0.97, "hydrogen_bonds_accepted": 0, "angle_from_the_leaving_atom": 170}, {"atoms": "Si2–O7", "group": "OH", "length_ang": 1.753, "bond_order": 0.6, "charge": -0.96, "hydrogen_bonds_accepted": 0, "angle_from_the_leaving_atom": 91}, {"atoms": "Si2–H10", "group": "H", "length_ang": 1.49, "bond_order": 0.8, "charge": -0.27, "angle_from_the_leaving_atom": 76}, {"atoms": "Si2–H11", "group": "H", "length_ang": 1.494, "bond_order": 0.79, "charge": -0.28, "angle_from_the_leaving_atom": 76}]}, {"point": "intermediate 4", "what": "an intermediate with the bond broken and a new group on the centre", "molecules": "SiH₇NO₂ + H⁻ + 2 H₂O", "free_energy_at_25_C_kJ_per_mol": {"ωB97M-V": 7.2, "PBE0-D3(BJ)": 10.6, "r²SCAN-D4": 0.1, "LC-ωPBE-D3(BJ)": 15.8, "CCSD(T)": 17.0, "ωB97M-V in C-PCM": 4.7}, "energy_without_thermal_terms_by_ωB97M-V_kJ_per_mol": -57.0, "centre": "Si2", "centre's_charge": 1.34, "centre's_neighbours": [{"atoms": "Si2–H3", "group": "H, which leaves", "length_ang": 3.716, "bond_order": 0, "charge": -0.58}, {"atoms": "Si2–N1", "group": "NH₃", "length_ang": 2.18, "bond_order": 0.32, "charge": -0.78, "hydrogen_bonds_accepted": 0, "angle_from_the_leaving_atom": 145}, {"atoms": "Si2–O6", "group": "OH", "length_ang": 1.679, "bond_order": 0.71, "charge": -0.95, "hydrogen_bonds_accepted": 0, "angle_from_the_leaving_atom": 76}, {"atoms": "Si2–O7", "group": "OH", "length_ang": 1.716, "bond_order": 0.65, "charge": -0.98, "hydrogen_bonds_accepted": 0, "angle_from_the_leaving_atom": 39}, {"atoms": "Si2–H10", "group": "H", "length_ang": 1.485, "bond_order": 0.85, "charge": -0.24, "angle_from_the_leaving_atom": 133}, {"atoms": "Si2–H11", "group": "H", "length_ang": 1.488, "bond_order": 0.83, "charge": -0.26, "angle_from_the_leaving_atom": 84}]}, {"point": "saddle 5", "what": "Between the two ends of its descents, Si2–N1 breaks, H14 moves from O5 to H3 and H16 moves from O6 to O5.", "unstable_mode_per_cm": "1319i", "that_mode_mostly_changes": ["H3–H14", "O5–H14"], "free_energy_at_25_C_kJ_per_mol": {"ωB97M-V": 15.4, "PBE0-D3(BJ)": 15.5, "r²SCAN-D4": 0.1, "LC-ωPBE-D3(BJ)": 22.8, "CCSD(T)": 26.2, "ωB97M-V in C-PCM": 10.2}, "energy_without_thermal_terms_by_ωB97M-V_kJ_per_mol": -43.7, "centre": "Si2", "centre's_charge": 1.34, "centre's_neighbours": [{"atoms": "Si2–H3", "group": "H₂, which leaves", "length_ang": 4.825, "bond_order": 0, "charge": -0.48}, {"atoms": "Si2–N1", "group": "NH₃", "length_ang": 2.111, "bond_order": 0.35, "charge": -0.77, "hydrogen_bonds_accepted": 0, "angle_from_the_leaving_atom": 125}, {"atoms": "Si2–O6", "group": "OH", "length_ang": 1.665, "bond_order": 0.74, "charge": -0.97, "hydrogen_bonds_accepted": 0, "angle_from_the_leaving_atom": 51}, {"atoms": "Si2–O7", "group": "OH", "length_ang": 1.752, "bond_order": 0.59, "charge": -0.91, "hydrogen_bonds_accepted": 1, "angle_from_the_leaving_atom": 57}, {"atoms": "Si2–H10", "group": "H", "length_ang": 1.489, "bond_order": 0.84, "charge": -0.25, "angle_from_the_leaving_atom": 141}, {"atoms": "Si2–H11", "group": "H", "length_ang": 1.485, "bond_order": 0.84, "charge": -0.24, "angle_from_the_leaving_atom": 91}], "other_changing_bonds": [{"atoms": "H3–H14", "length_ang": 1.053, "bond_order": 0.5}, {"atoms": "O5–H14", "length_ang": 1.21, "bond_order": 0.42}]}, {"point": "the products' complex", "molecules": "SiH₄NO⁻ + H₂ + 3 H₂O", "free_energy_at_25_C_kJ_per_mol": {"ωB97M-V": -78.2, "PBE0-D3(BJ)": -72.3, "r²SCAN-D4": -84.4, "LC-ωPBE-D3(BJ)": -71.4, "CCSD(T)": -80.7, "ωB97M-V in C-PCM": -79.3}, "energy_without_thermal_terms_by_ωB97M-V_kJ_per_mol": -115.8, "centre": "Si2", "centre's_charge": 1.3, "centre's_neighbours": [{"atoms": "Si2–H3", "group": "H₂, which leaves", "length_ang": 4.4, "bond_order": 0, "charge": 0.0}, {"atoms": "Si2–N1", "group": "NH₂", "length_ang": 1.757, "bond_order": 0.73, "charge": -1.03, "hydrogen_bonds_accepted": 1}, {"atoms": "Si2–O6", "group": "O", "length_ang": 1.601, "bond_order": 0.96, "charge": -1.08, "hydrogen_bonds_accepted": 2}, {"atoms": "Si2–H10", "group": "H", "length_ang": 1.5, "bond_order": 0.84, "charge": -0.24}, {"atoms": "Si2–H11", "group": "H", "length_ang": 1.497, "bond_order": 0.85, "charge": -0.24}]}], "barrier": {"at_25_C_kJ_per_mol": {"ωB97M-V": 45.0, "PBE0-D3(BJ)": 44.7, "r²SCAN-D4": 40.7, "LC-ωPBE-D3(BJ)": 49.2, "CCSD(T)": 49.8, "ωB97M-V in C-PCM": 44.4}, "range_over_the_methods_kJ_per_mol": 9.1, "that_range_as_percent_of_ωB97M-V's_barrier": 20, "by_ωB97M-V_it_runs": "from the separate reactants to saddle 1", "its_parts_by_ωB97M-V_kJ_per_mol": {"energy_in_a_vacuum": -54.0, "the_continuum": 39.0, "zero_point_energy": 10.8, "thermal_enthalpy": -3.3, "minus_T_times_entropy": 52.4}, "the_same_rise_by_the_structures'_B3LYP-D4_kJ_per_mol": 46.9}, "rates": [{"celsius": 25, "barrier_by_ωB97M-V_kJ_per_mol": 45.0, "log10_of_the_rate_per_second_with_1_mol_per_L_of_etchant": {"ωB97M-V": 4.9, "PBE0-D3(BJ)": 5.0, "r²SCAN-D4": 5.7, "LC-ωPBE-D3(BJ)": 4.2, "CCSD(T)": 4.1, "ωB97M-V in C-PCM": 5.0}, "log10_of_the_dilute_rate_constant_from_the_separate_reactants_by_ωB97M-V_L_per_mol_s": 4.9}, {"celsius": 80, "barrier_by_ωB97M-V_kJ_per_mol": 54.4, "log10_of_the_rate_per_second_with_1_mol_per_L_of_etchant": {"ωB97M-V": 4.8, "PBE0-D3(BJ)": 4.8, "r²SCAN-D4": 5.4, "LC-ωPBE-D3(BJ)": 4.2, "CCSD(T)": 4.2, "ωB97M-V in C-PCM": 4.9}}], "another_path": {"mechanism": "associative: the centre takes a new group, and the bond breaks afterwards", "points": ["the reactants' complex", "saddle 1", "intermediate 1", {"point": "saddle 6", "what": "Between the two ends of its descents, Si2–H3 breaks and H12 moves from O4 to H3.", "unstable_mode_per_cm": "854i", "that_mode_mostly_changes": ["O4–H12", "H3–H12"], "free_energy_at_25_C_kJ_per_mol": {"ωB97M-V": 63.5, "PBE0-D3(BJ)": 56.7, "r²SCAN-D4": 47.0, "LC-ωPBE-D3(BJ)": 67.4, "CCSD(T)": 71.3, "ωB97M-V in C-PCM": 62.8}, "energy_without_thermal_terms_by_ωB97M-V_kJ_per_mol": 10.1, "centre": "Si2", "centre's_charge": 1.22, "centre's_neighbours": [{"atoms": "Si2–H3", "group": "H₂, which leaves", "length_ang": 2.05, "bond_order": 0.23, "charge": -0.31}, {"atoms": "Si2–N1", "group": "NH₂", "length_ang": 1.746, "bond_order": 0.77, "charge": -1.02, "hydrogen_bonds_accepted": 1, "angle_from_the_leaving_atom": 83}, {"atoms": "Si2–O7", "group": "OH", "length_ang": 1.71, "bond_order": 0.64, "charge": -0.95, "hydrogen_bonds_accepted": 0, "angle_from_the_leaving_atom": 175}, {"atoms": "Si2–H10", "group": "H", "length_ang": 1.481, "bond_order": 0.86, "charge": -0.22, "angle_from_the_leaving_atom": 79}, {"atoms": "Si2–H11", "group": "H", "length_ang": 1.482, "bond_order": 0.86, "charge": -0.21, "angle_from_the_leaving_atom": 78}], "other_changing_bonds": [{"atoms": "H3–H12", "length_ang": 0.979, "bond_order": 0.51}, {"atoms": "O4–H12", "length_ang": 1.284, "bond_order": 0.37}]}, "the products' complex"], "barrier_at_25_C_kJ_per_mol": {"ωB97M-V": 63.5, "PBE0-D3(BJ)": 56.7, "r²SCAN-D4": 47.0, "LC-ωPBE-D3(BJ)": 67.4, "CCSD(T)": 71.3, "ωB97M-V in C-PCM": 62.8}}, "net_reaction": {"about": "That bond's reaction with the neutral reagent, between separate molecules in the continuum with no explicit water, each at 1 mol/L but for water, which is pure. Against eight measured equilibria, ωB97M-V's net reactions are 28 kJ/mol (109%) too favourable for the four in which HF replaces a borate's OH, and 6 (47%) off on average for the rest.", "smiles": "N[SiH3] + O >> N[SiH2]O + [H][H]", "free_energy_at_25_C_kJ_per_mol": {"ωB97M-V": -82.0, "PBE0-D3(BJ)": -74.5, "r²SCAN-D4": -86.4, "LC-ωPBE-D3(BJ)": -77.6, "CCSD(T)": -80.6, "ωB97M-V in C-PCM": -88.9}, "energy_without_thermal_terms_by_ωB97M-V_kJ_per_mol": -68.1}, "other_saddles_or_held_points": {"about": "These are the structures' own B3LYP-D4 energies, with no thermal terms, above the reactants' complex. None is on the paths above.", "list": [{"between": ["the products' complex", "intermediate 3"], "is_a_saddle": true, "energy_kJ_per_mol": 37.5, "changing_bonds_ang": ["Si–H 2.04", "H–H 1.00", "O–H 1.26"]}]}, "starts_in_the_search": 8068, "series": ["Si–H, with H or NH₂ on the centre, in which what changes is the number of NH₂ groups on the centre", "SiH₂(NH₂)–H with each etchant"], "structures_ang": {"the separate cluster": ["N -0.446 -0.321 -0.923", "Si 0.387 0.194 0.498", "H -0.854 -1.256 -0.936", "H -1.079 0.334 -1.383", "H 1.390 -0.844 0.846", "H 1.064 1.480 0.193", "H -0.462 0.414 1.705"], "the reactants' complex": ["N -0.680 -1.034 -1.363", "Si -2.240 -0.597 -0.754", "H -2.039 0.204 0.479", "O 1.394 1.213 -1.344", "O 1.023 -1.964 0.803", "O 0.012 1.712 2.347", "O 1.951 0.506 1.087", "H -0.655 -1.665 -2.165", "H -0.014 -0.263 -1.511", "H -2.986 -1.839 -0.433", "H -3.085 0.210 -1.681", "H 1.651 0.973 -0.384", "H 1.444 -1.065 0.960", "H 0.400 -1.783 0.062", "H -0.779 1.361 1.913", "H 2.849 0.703 1.390", "H 0.965 2.078 -1.281", "H 0.788 1.251 1.876"], "saddle 1": ["N 0.293 0.296 -1.553", "Si -0.677 1.585 -0.901", "H -1.322 2.176 -2.116", "O -1.224 -1.452 1.708", "O 2.802 -0.185 0.463", "O -1.122 -2.130 -0.995", "O 0.492 0.396 1.388", "H -0.648 -1.315 -1.296", "H 0.551 0.400 -2.535", "H 0.050 2.701 -0.246", "H -1.794 1.126 -0.045", "H -0.547 -0.665 1.614", "H -2.079 -1.033 1.884", "H 1.896 0.053 0.892", "H 2.969 -1.103 0.719", "H -1.217 -1.975 -0.025", "H 1.118 0.030 -1.012", "H 0.459 1.095 2.056"], "intermediate 1": ["N -0.877 -0.082 1.025", "Si -0.944 1.338 -0.038", "H -1.593 2.181 1.116", "O -1.162 -2.158 -1.909", "O 1.634 -0.230 2.196", "O 2.323 -0.601 -0.548", "O -0.144 0.250 -1.349", "H 1.876 0.653 2.511", "H -0.864 -1.004 0.588", "H -2.071 1.643 -0.990", "H 0.221 2.286 -0.150", "H 1.439 -0.290 -0.878", "H -0.435 -2.774 -1.741", "H -0.780 -1.256 -1.709", "H 0.704 -0.127 1.825", "H 2.244 -0.497 0.423", "H -1.544 -0.083 1.795", "H -0.026 0.752 -2.169"], "saddle 2": ["N -0.882 -0.029 1.085", "Si -0.146 1.721 1.272", "H -1.470 2.286 0.808", "O -1.609 -0.568 -1.274", "O 2.117 -1.397 -0.165", "O 1.139 1.147 0.262", "O 0.156 -2.444 -1.879", "H -0.238 -0.770 1.380", "H -1.700 -0.113 1.695", "H -0.063 1.622 2.774", "H 0.529 3.142 1.247", "H -1.455 0.231 -1.800", "H 0.397 -2.360 -2.813", "H 1.467 -1.795 -0.786", "H 1.769 -0.489 -0.002", "H 1.792 1.842 0.099", "H -1.275 -0.304 -0.186", "H -0.530 -1.723 -1.717"], "intermediate 2": ["N 2.847 -1.267 1.657", "Si 1.441 -0.086 0.291", "H 0.468 -1.046 0.874", "O -3.487 0.366 -1.140", "O -1.402 -0.753 -2.325", "O -1.896 1.769 0.263", "O 0.432 0.776 -0.805", "H 3.808 -0.919 1.613", "H 2.879 -2.258 1.404", "H 2.395 -0.586 -0.724", "H 1.885 1.011 1.190", "H -2.099 2.696 0.072", "H -3.983 -0.239 -0.569", "H -0.671 -0.284 -1.868", "H -2.229 -0.375 -1.881", "H -2.585 1.209 -0.292", "H 2.558 -1.220 2.637", "H -0.362 1.206 -0.398"], "saddle 3": ["N 0.697 1.563 1.164", "Si 1.364 -0.309 0.495", "H 0.769 -0.824 1.763", "O -1.074 -0.681 -0.089", "O -0.762 -1.723 -2.427", "O -2.264 1.520 0.390", "O 1.729 -1.935 -0.072", "H 1.193 2.327 0.697", "H 0.833 1.686 2.172", "H 1.195 0.291 -0.865", "H 2.754 0.136 0.906", "H -2.409 1.945 -0.467", "H -1.349 -1.353 0.550", "H -0.904 -1.320 -1.493", "H -1.624 -1.661 -2.861", "H -1.824 0.607 0.172", "H -0.306 1.689 0.971", "H 1.981 -1.957 -1.006"], "intermediate 3": ["N 0.450 0.265 -1.456", "Si 1.277 0.803 0.440", "H 2.650 0.485 -0.210", "O -2.572 -0.166 -0.061", "O -0.951 -2.476 0.073", "O -0.439 1.008 0.986", "O 1.086 -0.929 0.918", "H 0.055 -0.679 -1.474", "H -0.296 0.906 -1.735", "H 1.285 2.237 -0.154", "H 1.888 1.245 1.790", "H -1.778 0.298 0.347", "H -3.263 -0.126 0.616", "H -0.176 -1.941 0.399", "H -1.652 -1.797 -0.019", "H -0.647 1.952 0.983", "H 1.168 0.307 -2.182", "H 1.916 -1.391 0.739"], "saddle 4": ["N -1.124 0.158 -1.575", "Si 0.042 1.069 -0.141", "H 0.083 -1.020 0.802", "O 2.070 -1.369 2.182", "O -1.258 -2.692 -0.308", "O -0.169 2.519 -1.063", "O 1.076 1.704 1.123", "H -0.692 0.203 -2.502", "H -1.274 -0.834 -1.353", "H 1.190 0.393 -0.808", "H -1.188 1.021 0.706", "H 1.243 -1.223 1.610", "H 2.442 -0.479 2.279", "H -0.663 -2.030 0.199", "H -0.633 -3.312 -0.715", "H 0.319 3.257 -0.673", "H -2.045 0.598 -1.649", "H 0.581 2.036 1.886"], "intermediate 4": ["N 1.355 1.473 -2.192", "Si 0.051 -0.070 -1.373", "H -1.713 -1.290 1.662", "O -1.455 1.159 2.082", "O 0.679 -1.840 1.943", "O 1.248 -0.139 -0.198", "O -0.978 -1.337 -0.843", "H 0.953 1.878 -3.042", "H 2.279 1.109 -2.442", "H 0.293 -0.679 -2.706", "H -0.898 1.073 -1.278", "H -1.574 0.171 1.919", "H -2.168 1.386 2.698", "H -0.316 -1.638 1.897", "H 0.970 -1.441 2.778", "H 1.073 -0.776 0.533", "H 1.506 2.243 -1.534", "H -1.305 -1.283 0.094"], "saddle 5": ["N 1.368 1.391 -2.291", "Si -0.226 0.497 -1.235", "H -0.039 -0.893 3.382", "O -1.839 0.635 2.275", "O 0.341 -2.058 1.480", "O 0.976 -0.351 -0.455", "O -1.621 -0.112 -0.367", "H 1.025 2.059 -2.988", "H 1.934 0.700 -2.793", "H -0.637 0.012 -2.581", "H -0.533 1.894 -0.835", "H -1.771 0.366 1.326", "H -1.163 0.074 2.728", "H 0.149 -1.443 2.504", "H 1.103 -2.621 1.686", "H 0.699 -0.985 0.273", "H 2.004 1.904 -1.673", "H -1.771 -1.067 -0.437"], "the products' complex": ["N 0.149 -1.449 -1.219", "Si -0.546 -1.610 0.387", "H 2.477 1.444 -0.561", "O -0.938 0.928 -2.348", "O -1.337 2.025 0.215", "O -0.513 -0.233 1.202", "O 1.560 0.381 2.688", "H 1.156 -1.278 -1.252", "H -0.058 -2.218 -1.861", "H 0.167 -2.684 1.154", "H -1.923 -2.127 0.111", "H -1.139 1.421 -1.522", "H 2.190 0.789 2.076", "H -1.047 1.137 0.616", "H -2.267 2.125 0.467", "H 1.852 1.136 -0.256", "H -0.555 0.077 -2.005", "H 0.771 0.136 2.108"], "saddle 6": ["N 1.470 0.740 -0.108", "Si 1.330 -0.875 -0.758", "H -0.150 -0.030 -1.897", "O -1.930 1.070 -1.033", "O -2.491 0.019 1.299", "O 0.010 0.693 2.359", "O 2.616 -1.643 0.066", "H 2.414 1.008 0.174", "H 1.030 1.511 -0.606", "H 0.150 -1.635 -0.287", "H 1.783 -1.175 -2.137", "H -0.925 0.441 -1.526", "H -2.547 -0.940 1.181", "H -2.317 0.390 0.372", "H 0.539 0.728 1.522", "H 2.529 -1.694 1.030", "H -2.622 0.954 -1.702", "H -0.889 0.435 2.052"]}, "run_times": ["search by a learned potential (OrbMol-v2) plus a model of solvation, 2 runs (11 to 18 atoms): 298 to 1,261 s each on 16 vCPUs (AMD EPYC).", "convergence of saddles, with the descents to their ends, by B3LYP-D4 in C-PCM water, in PySCF, 7 runs (18 atoms): 339 to 481 s each on 4 vCPUs (AMD EPYC, Intel Xeon).", "relaxation of the lowest candidates by B3LYP-D4 in C-PCM water, in PySCF, 12 runs (2 to 18 atoms): 12 to 492 s each on 4 vCPUs (AMD EPYC, Intel Xeon).", "vibrations by B3LYP-D4 in C-PCM water, in PySCF, 12 runs (18 atoms): 153 to 233 s each on 16 vCPUs (AMD EPYC, Intel Xeon).", "def2-TZVPD single points in PySCF, in four functionals in SMD water, and in ωB97M-V also in C-PCM and a vacuum, 18 runs (2 to 18 atoms): 5 to 396 s each on 4 vCPUs (AMD EPYC, Intel Xeon).", "search by a learned potential (OrbMol-v2) plus a model of solvation, 4 runs (2 to 8 atoms): 10 to 176 s each on 4 vCPUs (AMD EPYC).", "vibrations by B3LYP-D4 in C-PCM water, in PySCF, 5 runs (2 to 11 atoms): 4 to 101 s each on 4 vCPUs (AMD EPYC)."]}